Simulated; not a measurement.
{"material": "amorphous SiO₂/largely crystalline HfO₂ with an oxide layer of 75% Sr and 25% Ba", "family": "dipole layers between amorphous silica and largely crystalline hafnia", "design": {"dopant": "Ba", "codopant": "Sr", "share": 75}, "added_cations_1e14_per_cm2": {"Ba": 1.81, "Sr": 5.44}, "method": "Learned potentials made this structure. NEP89 quenched the two films, and PET-MAD relaxed them, and then, with every mass set to 25 u, melted the middle of the stack at 5000 K, held it at 3200 K for 4.5 ps, cooled it to 1400 K in 9 ps and then to 100 K, and relaxed it. r²SCAN at 500 eV (PAW, Γ point, dipole correction) then relaxed it for up to 12 steps, towards 0.12 eV/Å. Atoms tagged 0 stayed where the potentials put them, and those tagged 2 moved as one body. The undoped stacks' and crystalline oxides' values were calculated beforehand in the DFT code, with the same PAW files. A threshold shift is the vacuum step of a blank, which is the same stack with a layer of HfO₂, less this stack's.", "check_against_measurements": "This method missed its check: for six elements, differences between mean shifts were 0.32 V off, where 0.25 was allowed and predicting no change gives 0.44. That supports a large change's direction, and not its size. The other quantities are unchecked. No measured shift was compared for Ba. Measured with Sr alone, in other stacks: the most negative of five caps of unknown dose (Kirsch et al., Applied Physics Letters, 2008), whose shifts were 0.25 to 0.6 V in size (Sivasubramani et al., VLSI Symposium 2007).", "limits": "There is no silicon channel, gate metal or fixed charge, and the layer was put at the interface by hand. The potentials have no explicit long-range electrostatics. PET-MAD's energies favour large dipoles more than r²SCAN's do, so it probably exaggerates differences between layers. The slab's free faces can set its gap. The melt's height is fixed by an assumed volume for each oxide, which the added thickness mostly repeats.", "note": "This is one small glass. Its step scatters from glass to glass by 0.6 to 1.2 V, depending on the layer, so only the mean of many is a prediction. A state's shares are as the DFT code divides it among the atoms, and another division would give other shares.", "zero_of_the_shifts": "The blank only adds HfO₂ to HfO₂, which should shift nothing, yet its vacuum step lies 0.26 ± 0.05 V from that of the stack with no layer, for an unknown cause. So the zero of these shifts is unsure by about that much, and those from the blank were mostly more negative than the measured ones.", "threshold_shift_of_all_cells_V": {"mean": -1.08, "standard_error": 0.088, "cells": 127, "mean_from_the_stack_with_no_layer": -0.823}, "r2SCAN": {"vacuum_step_hafnia_less_silica_eV": -1.416, "slab_gap_eV": 3.358, "highest_filled_state_shares": {"O": 0.95, "Si": 0.04, "Hf": 0.0, "Ba": 0.0, "Sr": 0.01}, "lowest_empty_state_shares": {"O": 0.5, "Si": 0.02, "Hf": 0.16, "Ba": 0.06, "Sr": 0.27}, "threshold_shift_V": -0.104, "largest_force_left_eV_per_angstrom": 0.099, "dopants": {"Ba": {"effective_coordination_number": 5.07, "oxygen_bond_angstrom": 2.688, "share_of_its_oxygens_on_Si": 0.36, "share_of_its_oxygens_on_Hf": 0.64}, "Sr": {"effective_coordination_number": 5.02, "oxygen_bond_angstrom": 2.486, "share_of_its_oxygens_on_Si": 0.64, "share_of_its_oxygens_on_Hf": 0.36}}, "Si_O_Si_bridges": 43, "oxygens_on_one_Si": 10, "O_O_bonds": 0}, "structure_from_the_learned_potentials": {"cell_angstrom": [10.5, 10.5, 29.0], "elements": "O Si O Si O O O Si O O Si Si O O Si Si O Si O Si O O O O O O Si O O Si Si O Si O O O O O O O O O Si O Si Si Si Si O O O O O O O O Si Si O O O O Si Si O O Si O O O O Si O O Hf O Hf O O O O O O O Hf Hf O Hf O O O O O O O O O O O Hf O Hf O O O Hf Hf O Hf O Hf O O O O Hf O O O O O Hf Hf Hf O Hf O Hf O O O O O Hf Hf O Hf Hf Hf O Hf O Hf O O O O Ba O O Sr Sr Sr O O Sr O Sr Sr Ba", "tags": "1001101011100111000101100011100111001000000110010111100010001011001111101211211111111112221221112222222121112221222121212221111122212112222111221111111111111111", "positions_angstrom": [[6.398, 1.63, 12.034], [8.084, 5.656, 6.548], [2.458, 1.23, 7.744], [8.561, 3.694, 11.313], [4.106, 6.165, 9.884], [4.621, 7.228, 5.453], [2.491, 3.274, 9.788], [8.967, 0.831, 7.132], [4.028, 7.157, 12.272], [5.687, 8.495, 10.65], [2.761, 3.457, 11.384], [7.81, 8.662, 6.749], [7.625, 8.585, 8.382], [8.478, 6.94, 10.624], [3.144, 6.398, 11.154], [6.642, 9.245, 9.549], [8.011, 5.58, 8.176], [2.859, 3.557, 5.715], [8.404, 7.239, 6.221], [7.76, 7.919, 13.838], [5.014, 1.647, 7.19], [8.233, 6.483, 14.315], [8.66, 2.129, 10.834], [6.356, 9.006, 6.117], [0.539, 3.223, 7.912], [4.599, 8.04, 7.916], [7.799, 0.942, 11.505], [9.38, 4.58, 10.242], [6.329, 8.052, 13.16], [5.016, 5.669, 5.867], [3.93, 6.607, 8.342], [7.553, 10.246, 10.472], [1.21, 7.408, 9.119], [2.505, 5.049, 11.76], [9.648, 1.973, 6.183], [4.716, 5.544, 7.445], [1.405, 0.948, 9.983], [10.43, 6.488, 8.9], [6.643, 5.344, 5.783], [5.637, 10.237, 8.706], [2.336, 6.854, 8.1], [2.965, 3.714, 7.326], [6.07, 1.26, 8.338], [4.403, 3.272, 11.584], [5.077, 8.448, 12.18], [10.417, 3.417, 6.394], [4.815, 8.59, 6.387], [9.818, 9.874, 12.616], [9.85, 0.458, 8.426], [8.596, 0.456, 12.842], [5.269, 10.356, 19.745], [9.116, 3.957, 12.794], [1.802, 7.236, 10.689], [3.967, 4.629, 5.12], [7.546, 1.38, 7.69], [0.984, 8.976, 8.992], [6.497, 9.626, 16.065], [3.644, 0.997, 6.602], [3.87, 9.921, 6.172], [9.304, 4.615, 6.163], [2.031, 2.589, 12.487], [1.226, 3.705, 5.411], [8.946, 5.995, 9.455], [5.844, 2.86, 11.052], [8.76, 9.914, 6.344], [3.258, 1.998, 5.355], [0.35, 10.381, 9.554], [4.266, 9.674, 12.791], [5.869, 2.293, 9.556], [6.933, 4.04, 11.259], [10.221, 9.856, 11.048], [2.073, 2.758, 8.278], [8.517, 3.86, 16.302], [3.341, 9.046, 22.058], [8.686, 3.674, 18.306], [8.632, 7.664, 20.238], [1.589, 7.932, 22.344], [5.097, 7.63, 20.208], [8.48, 10.401, 19.886], [5.263, 8.546, 16.321], [10.304, 10.016, 18.162], [8.674, 5.137, 19.897], [3.301, 2.37, 18.195], [1.606, 2.375, 20.247], [3.429, 0.997, 19.676], [3.304, 6.212, 19.762], [1.649, 10.428, 19.824], [10.34, 0.019, 23.447], [8.588, 4.117, 23.873], [5.087, 4.116, 23.88], [7.059, 9.923, 17.589], [8.591, 1.311, 23.822], [1.591, 9.371, 23.87], [5.02, 5.11, 19.806], [10.158, 7.54, 18.068], [1.574, 5.093, 20.122], [10.338, 9.047, 22.057], [8.588, 9.369, 23.872], [5.089, 6.559, 23.823], [3.34, 5.266, 23.449], [10.336, 1.269, 21.862], [3.341, 0.016, 23.449], [1.586, 6.56, 23.816], [8.586, 2.418, 20.112], [1.585, 1.312, 23.819], [10.344, 0.975, 19.695], [10.362, 6.251, 19.694], [6.899, 4.805, 18.288], [6.839, 0.017, 23.449], [3.342, 3.797, 22.058], [8.587, 2.681, 22.347], [6.91, 7.518, 18.295], [6.835, 3.798, 22.059], [3.341, 1.27, 21.867], [5.09, 9.368, 23.876], [1.586, 3.64, 18.698], [6.834, 6.52, 21.867], [1.885, 8.675, 16.362], [6.837, 9.048, 22.057], [7.721, 8.848, 15.252], [10.339, 6.519, 21.862], [8.588, 7.932, 22.346], [6.838, 5.266, 23.451], [1.636, 8.927, 18.352], [6.733, 2.323, 18.081], [8.628, 8.863, 18.618], [3.423, 7.537, 18.247], [5.067, 8.761, 18.49], [1.592, 4.118, 23.872], [3.34, 6.52, 21.865], [5.092, 1.31, 23.825], [5.09, 2.39, 20.176], [8.59, 6.558, 23.816], [5.05, 3.719, 18.216], [6.855, 6.156, 19.811], [10.34, 3.795, 22.057], [5.089, 7.93, 22.348], [1.591, 2.681, 22.345], [10.34, 5.266, 23.446], [3.109, 4.893, 18.084], [6.83, 1.204, 19.725], [3.443, 10.084, 18.069], [5.088, 2.68, 22.349], [6.838, 1.272, 21.865], [10.442, 2.328, 18.203], [10.493, 4.83, 18.124], [9.078, 8.449, 13.018], [3.111, 6.281, 15.79], [5.874, 0.409, 15.376], [5.166, 4.28, 16.288], [2.284, 0.3, 11.975], [3.49, 10.169, 15.419], [6.966, 5.979, 16.271], [0.903, 6.045, 14.606], [0.565, 9.988, 13.602], [10.401, 8.051, 15.375], [1.548, 7.659, 20.071], [10.387, 3.952, 14.776], [10.199, 6.235, 12.234], [6.717, 2.688, 14.839]]}, "structure_after_r2SCAN": {"cell_angstrom": [10.5, 10.5, 29.0], "elements": "O Si O Si O O O Si O O Si Si O O Si Si O Si O Si O O O O O O Si O O Si Si O Si O O O O O O O O O Si O Si Si Si Si O O O O O O O O Si Si O O O O Si Si O O Si O O O O Si O O Hf O Hf O O O O O O O Hf Hf O Hf O O O O O O O O O O O Hf O Hf O O O Hf Hf O Hf O Hf O O O O Hf O O O O O Hf Hf Hf O Hf O Hf O O O O O Hf Hf O Hf Hf Hf O Hf O Hf O O O O Ba O O Sr Sr Sr O O Sr O Sr Sr Ba", "tags": "1001101011100111000101100011100111001000000110010111100010001011001111101211211111111112221221112222222121112221222121212221111122212112222111221111111111111111", "positions_angstrom": [[6.441, 1.505, 11.975], [8.084, 5.656, 6.548], [2.458, 1.23, 7.744], [8.648, 3.541, 11.216], [4.132, 6.132, 9.864], [4.621, 7.228, 5.453], [2.529, 3.272, 9.779], [8.967, 0.831, 7.132], [4.139, 7.055, 12.278], [5.644, 8.394, 10.544], [2.834, 3.428, 11.363], [7.81, 8.662, 6.749], [7.625, 8.585, 8.382], [8.482, 6.818, 10.662], [3.199, 6.373, 11.145], [6.615, 9.198, 9.514], [8.011, 5.58, 8.176], [2.859, 3.557, 5.715], [8.404, 7.239, 6.221], [8.002, 7.708, 13.543], [5.014, 1.647, 7.19], [8.421, 6.218, 13.84], [8.666, 1.982, 10.706], [6.356, 9.006, 6.117], [0.539, 3.223, 7.912], [4.599, 8.04, 7.916], [7.845, 0.814, 11.451], [9.396, 4.472, 10.131], [6.54, 8.023, 12.98], [5.016, 5.669, 5.867], [3.93, 6.607, 8.342], [7.554, 10.087, 10.496], [1.215, 7.409, 9.126], [2.572, 5.013, 11.737], [9.648, 1.973, 6.183], [4.716, 5.544, 7.445], [1.443, 0.974, 9.95], [10.43, 6.488, 8.9], [6.643, 5.344, 5.783], [5.637, 10.237, 8.706], [2.336, 6.854, 8.1], [2.965, 3.714, 7.326], [6.07, 1.26, 8.338], [4.46, 3.208, 11.591], [5.194, 8.348, 12.116], [10.417, 3.417, 6.394], [4.815, 8.59, 6.387], [9.936, 9.837, 12.547], [9.85, 0.458, 8.426], [8.647, 0.349, 12.804], [5.671, 9.745, 19.416], [9.343, 3.681, 12.642], [1.861, 7.227, 10.687], [3.967, 4.629, 5.12], [7.546, 1.38, 7.69], [0.984, 8.976, 8.992], [6.838, 9.185, 15.836], [3.644, 0.997, 6.602], [3.87, 9.921, 6.172], [9.304, 4.615, 6.163], [2.086, 2.569, 12.478], [1.226, 3.705, 5.411], [8.955, 5.941, 9.454], [5.905, 2.794, 11.064], [8.76, 9.914, 6.344], [3.258, 1.998, 5.355], [0.384, 10.406, 9.519], [4.38, 9.568, 12.734], [5.874, 2.292, 9.548], [7.032, 3.925, 11.306], [10.244, 9.909, 10.977], [2.073, 2.758, 8.278], [9.022, 3.363, 15.912], [3.799, 8.404, 21.617], [9.142, 3.09, 17.898], [9.084, 7.036, 19.804], [2.047, 7.29, 21.902], [5.552, 6.984, 19.784], [8.943, 9.775, 19.506], [5.649, 8.063, 16.004], [10.71, 9.428, 17.711], [9.132, 4.526, 19.47], [3.751, 1.744, 17.719], [2.079, 1.756, 19.8], [3.858, 0.413, 19.266], [3.744, 5.582, 19.325], [2.054, 9.814, 19.416], [10.798, -0.623, 23.005], [9.046, 3.475, 23.431], [5.545, 3.474, 23.439], [7.386, 9.429, 17.387], [9.049, 0.669, 23.38], [2.05, 8.729, 23.429], [5.465, 4.496, 19.371], [10.617, 6.964, 17.668], [2.03, 4.463, 19.704], [10.797, 8.405, 21.616], [9.046, 8.727, 23.431], [5.547, 5.917, 23.382], [3.799, 4.624, 23.007], [10.794, 0.627, 21.421], [3.799, -0.626, 23.008], [2.044, 5.919, 23.374], [9.025, 1.786, 19.662], [2.043, 0.67, 23.378], [10.771, 0.371, 19.251], [10.821, 5.634, 19.263], [7.35, 4.208, 17.868], [7.298, -0.625, 23.008], [3.8, 3.155, 21.616], [9.046, 2.039, 21.905], [7.359, 6.933, 17.858], [7.293, 3.156, 21.618], [3.799, 0.628, 21.425], [5.548, 8.726, 23.435], [2.041, 3.037, 18.259], [7.292, 5.878, 21.426], [2.308, 8.197, 15.979], [7.295, 8.406, 21.615], [8.103, 8.492, 15.047], [10.797, 5.877, 21.421], [9.046, 7.29, 21.905], [7.296, 4.624, 23.009], [2.06, 8.327, 17.977], [7.204, 1.737, 17.624], [9.05, 8.259, 18.231], [3.834, 6.945, 17.838], [5.475, 8.173, 18.139], [2.05, 3.477, 23.431], [3.798, 5.878, 21.424], [5.551, 0.668, 23.384], [5.546, 1.776, 19.714], [9.049, 5.916, 23.375], [5.496, 3.132, 17.785], [7.301, 5.549, 19.367], [10.798, 3.153, 21.616], [5.547, 7.288, 21.906], [2.049, 2.039, 21.904], [10.798, 4.625, 23.004], [3.555, 4.29, 17.65], [7.268, 0.557, 19.244], [3.865, 9.484, 17.739], [5.546, 2.038, 21.908], [7.296, 0.63, 21.424], [10.898, 1.729, 17.765], [10.965, 4.241, 17.706], [9.342, 8.336, 12.835], [3.453, 5.855, 15.326], [6.198, -0.026, 15.198], [5.61, 3.741, 15.892], [2.427, 0.252, 11.88], [3.842, 9.88, 15.256], [7.431, 5.395, 15.829], [1.133, 5.711, 14.312], [0.693, 10.026, 13.498], [10.742, 7.76, 15.107], [1.994, 7.031, 19.664], [10.931, 3.442, 14.382], [10.348, 5.972, 12.144], [7.223, 2.135, 14.614]]}, "run_times": ["melt and quench of 2 cells with the learned potential PET-MAD, 64 runs (160 atoms): 2,636 to 7,212 s each on 4 vCPUs (AMD EPYC, Intel Xeon).", "r²SCAN relaxation, 127 runs (160 atoms): 93 to 1,221 s each on 16 vCPUs (AMD EPYC, Intel Xeon).", "HSE06 single point, 4 runs (160 atoms): 686 to 1,504 s each on 16 vCPUs (AMD EPYC, Intel Xeon)."]}